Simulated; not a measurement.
{"formula": "BaMgZnV2O8", "space_group": "Iba2", "property": "refractive index and optical absorption", "method": {"name": "r²SCAN by independent particles, moved to HSE06's gap, without excitons, local fields, phonons or spin–orbit coupling", "program": "dft", "known_error": "In our tests on 54 crystals with direct gaps over 1.2 eV, it missed the refractive index measured below the gap by 3% on average, while Abbe numbers were about a quarter too high, and absorption near the edge was often only half the measured."}, "notes": ["The onsets share the error of HSE06's gap. In our tests on 35 oxides of early transition metals to which it gave over 4 eV, HSE06's gap was always wider than the measured one, mostly an edge of absorption, by 1.0 eV on average.", "The remaining notes are on the crystal's structure and ground state.", "In our tests on thirteen oxides of pentavalent V, the gap in r²SCAN was from 13% narrower than the measured one to 30% wider, and more often wider."], "values": {"refractive_index_at_long_wavelengths": 2.02, "electronic_permittivity": 4.09, "refractive_index_at_589_nm": 2.07, "refractive_index_at_589_nm_by_polarisation": {"along a": 2.05, "along b": 2.09, "along c": 2.09}, "birefringence_at_long_wavelengths": 0.035, "birefringence_at_589_nm": 0.038, "abbe_number": 28, "onset_of_direct_absorption_at_1_per_μm_eV": 4.87, "onset_above_band_gap_eV": 0.07, "onset_of_direct_absorption_at_10_per_μm_eV": 5.09, "direct_absorption_at_589_nm_per_μm": 0, "efficiency_of_an_ideal_solar_cell_0.5_μm_thick_by_direct_absorption_percent": 0.0}, "structure": {"cell": {"a": 8.422, "b": 12.449, "c": 12.438}, "sites": [["Ba", "8c", 0.1247, 0.2499, 0], ["Mg", "8c", 0.1262, 0.0819, 0.33], ["Zn", "8c", 0.1241, 0.4179, 0.6664], ["V", "4a", 0, 0, 0.0791], ["V", "4b", 0, 0.5, 0.4187], ["V", "8c", 0.249, 0.1697, 0.7496], ["O", "8c", 0.0966, 0.0867, 0.4969], ["O", "8c", 0.0972, 0.4127, 0.5007], ["O", "8c", 0.1171, 0.0908, 0.8219], ["O", "8c", 0.1179, 0.4074, 0.1757], ["O", "8c", 0.1328, 0.0732, 0.1574], ["O", "8c", 0.1319, 0.4269, 0.8409], ["O", "8c", 0.1517, 0.2512, 0.662], ["O", "8c", 0.1548, 0.2478, 0.3363]], "relaxed_in": "r²SCAN", "starting_structure": "a calculated one from the Materials Project"}, "ground_state": {"method": "r²SCAN", "program": "dft", "energy_above_hull_meV_per_atom": 0, "magnetic_order": "none"}, "notes_on_the_results": {"notes": ["Every transition is moved up by 1.26 eV, which makes the least direct gap 4.84 eV, as in HSE06. The band gap in HSE06 is 4.80 eV, and without phonons nothing is absorbed between the two.", "The transition across r²SCAN's least direct gap, at Γ, is weak: its Kane energy 2|p|²/m is 0.08 eV, as a mean over polarisations (0.00 along a, 0.23 along b and 0.00 along c). The first transition at that point whose mean Kane energy is 1 eV or more lies 0.62 eV higher.", "The polarisations' onsets lie close together: their spread, from where one reaches 1 per μm to where all do, is 0.05 eV.", "Up to 12 eV, the mean ε₂, smoothed by 0.1 eV, has peaks of 5.2 at 6.0 eV and 5.4 at 7.5 eV."]}, "run_times": {"this_property": ["HSE06 single point with band energies (52 atoms, 16 k-points, bands at 3 k-points): 79 s on 32 vCPUs (AMD EPYC).", "r²SCAN single point with independent-particle optics (52 atoms, 32 k-points, 16-point k-mesh for the optics, 417 bands, k·p interpolation between the k-points): 81 s on 16 vCPUs (AMD EPYC).", "r²SCAN single point with independent-particle optics (52 atoms, 32 k-points, 1 k-point for the optics, 145 empty bands): 67 s on 16 vCPUs (AMD EPYC).", "Together these used 82 vCPU-minutes."]}}